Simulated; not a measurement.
{"formula": "Zr3Ni6Ge5", "space_group": "Pmmn", "property": "Bader charges", "method": {"name": "r²SCAN, with Bader's analysis of the density", "program": "our DFT code", "known_error": "In our tests on over 100 crystals, our DFT code's and VASP's mean charges of an element differed by 0.01 e in the median, and by about 0.3 e at most, in perchlorates, where our DFT code's match a calculation with all the electrons."}, "notes": ["Sites are numbered by element in the order of the structure's list, and are given only where an element's atoms differ by 0.05 e or more.", "A Bader charge is not an oxidation state: in a salt it's usually smaller, and in an alloy it also counts how the atoms share the space.", "Our own script averages the atoms' charges, and gives any maximum of the density on a bond between two like atoms of a non-metal or metalloid to those atoms.", "Electrons between the atoms, as in an electride, count as an atom's unless the density has a maximum there."], "structure": {"origin_choice": 2, "cell": {"a": 3.883, "b": 11.861, "c": 8.729}, "sites": [["Zr", "2a", 0.25, 0.25, 0.2435], ["Zr", "4e", 0.25, 0.5747, 0.2383], ["Ni", "2b", 0.25, 0.75, 0.0084], ["Ni", "2b", 0.25, 0.75, 0.4761], ["Ni", "4e", 0.25, 0.09, 0.9965], ["Ni", "4e", 0.25, 0.5601, 0.5852], ["Ge", "2a", 0.25, 0.25, 0.8275], ["Ge", "4e", 0.25, 0.1317, 0.5308], ["Ge", "4e", 0.25, 0.5851, 0.8517]], "relaxed_in": "r²SCAN", "starting_structure": "a calculated one from the Alexandria database"}, "values": {"mean_charges_e": {"Zr": 1.66, "Ni": -0.41, "Ge": -0.5}, "charges_of_unlike_sites_e": {"Ni1": -0.4, "Ni2": -0.36, "Ni3": -0.46, "Ni4": -0.4, "Ge1": -0.5, "Ge2": -0.39, "Ge3": -0.62}, "mean_basin_volumes_Å3": {"Zr": 13.8, "Ni": 13.0, "Ge": 16.4}}, "ground_state": {"method": "r²SCAN", "program": "our DFT code", "energy_above_hull_meV_per_atom": 17, "magnetic_order": "none"}, "run_times": {"this_property": ["Our DFT code, r²SCAN single point with Bader charges (28 atoms, 216 k-points): 70 s on 16 vCPUs (Intel Xeon)."]}}